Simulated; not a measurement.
{"material": "P4₂/mnm TiO₂(100) on Im-3m Ta(100)", "what": "A dielectric film's permittivity, and the inverse capacitance of its ideal interface, calculated in r²SCAN+rVV10", "check_against_measurements": "The interface capacitance from this method failed its check against measurements, so it is only an ideal, abrupt interface's and shouldn't be taken for a real device's. On six measured capacitors it did worse than guessing, being about 60 m²/F too low for two of amorphous Al₂O₃, for which sapphire stood in, and from 7 too low to 9 too high for the others. The permittivities were far better than guessing, but also missed the bars that were set beforehand: the static one through a few crystals with soft modes, and the electronic one narrowly.", "cell": {"method": "Both lattices are from r²SCAN+rVV10 in VASP, and the electrode is strained to fit the film. This is the pair's smallest fit, whose faces needn't be those that would grow. The learned potential PET-MAD, with D3's dispersion, relaxed 32 placings and chose the endings and how the two lie. r²SCAN+rVV10 in our DFT code then relaxed the stack to 0.01 eV/Å, within any symmetry that it nearly had, and with the electrode's last 3 Å held where that potential left it. The DFT runs have no spin. It wasn't searched for unstable modes, and nothing tests whether the two would react.", "film": {"bulk_lattice_lengths_A": [4.587, 4.587, 2.957], "atoms": 90, "thickness_between_outer_atoms_A": 22.7, "plane_at_the_interface_before_relaxing": "3 O"}, "electrode": {"bulk_lattice_lengths_A": [3.294, 3.294, 3.294], "atoms": 24, "thickness_between_outer_atoms_A": 8.5, "plane_at_the_interface_before_relaxing": "4 Ta", "strain_in_the_plane": "−1.5% and −4.8%"}, "shortest_distance_across": "2.05 Å, from the electrode's Ta to the film's O"}, "with_frozen_ions": {"method": "r²SCAN+rVV10, with electrons and then holes drawn in by a charged sheet over the film. The ions are frozen.", "program": "our DFT code", "no_value": "The gate changed the filling of the film's own levels by more than our limit, which is 2% of the added carriers, with both electrons and holes. That says nothing of a real stack's leakage, since this functional's gaps are too narrow and the levels may belong to the film's cut faces."}, "bulk_crystal": {"method": "The dielectric response of the film's bulk crystal in r²SCAN+rVV10, along the film's normal, at 0 K and in a fixed cell", "program": "our DFT code", "known_error": "Against measurements, the electronic value was 5% too high on average (41 crystals). The static one was a median of 5% off (43), but up to 60% too high where a mode is soft, and over three times too high in rutile.", "warnings": ["Some of these results are doubtful; see the notes after them."], "pressure_at_this_lattice_GPa": -1.0, "static_permittivity": 311.0, "electronic_permittivity": 6.61, "notes_on_the_results": {"warnings": ["The static dielectric tensor may be off by 0.2% because a polar mode is soft. Rerun with .accuracy('high') and without any SCF tolerance, then compare the two tensors."]}}, "structure": {"about": "As relaxed above. The first 90 atoms are the film's.", "cell_in_the_plane_A": [[0.0, 4.587], [-8.872, 0.0]], "symbols": "O Ti O O Ti O O Ti O O Ti O O Ti O O Ti O O Ti O O Ti O O Ti O O Ti O O Ti O O Ti O O Ti O O Ti O O Ti O O Ti O O Ti O O Ti O O Ti O O Ti O O Ti O O Ti O O Ti O O Ti O O Ti O O Ti O O Ti O O Ti O O Ti O O Ti O Ta Ta Ta Ta Ta Ta Ta Ta Ta Ta Ta Ta Ta Ta Ta Ta Ta Ta Ta Ta Ta Ta Ta Ta", "positions_A": "-5.91 1.56 38.60; -4.43 2.07 37.63; -5.91 3.26 36.84; -4.43 0.87 36.24; -5.91 4.41 35.39; -4.43 3.59 34.50; -5.91 1.31 33.96; -4.44 2.14 33.07; -5.91 3.11 32.18; -4.44 0.81 31.67; -5.91 -0.14 30.80; -4.44 3.58 29.88; -5.91 1.28 29.37; -4.43 2.16 28.50; -5.91 3.08 27.59; -4.43 0.79 27.07; -5.91 -0.13 26.23; -4.44 3.56 25.29; -5.91 1.27 24.77; -4.44 2.17 23.94; -5.91 3.09 22.99; -4.44 0.80 22.46; -5.90 -0.15 21.64; -4.45 3.55 20.68; -5.92 1.26 20.14; -4.47 2.15 19.33; -5.91 3.12 18.30; -4.48 0.93 17.75; -5.96 -0.16 16.96; -4.15 3.84 15.87; -2.96 1.56 38.60; -1.48 2.07 37.63; -2.96 3.26 36.84; -1.48 0.87 36.24; -2.96 4.41 35.39; -1.48 3.59 34.50; -2.96 1.31 33.96; -1.48 2.14 33.07; -2.96 3.11 32.18; -1.48 0.81 31.67; -2.96 -0.14 30.79; -1.48 3.58 29.88; -2.96 1.28 29.37; -1.48 2.17 28.50; -2.96 3.08 27.59; -1.48 0.79 27.07; -2.96 -0.14 26.22; -1.48 3.56 25.29; -2.96 1.27 24.77; -1.48 2.18 23.94; -2.96 3.09 22.99; -1.48 0.81 22.45; -2.98 -0.15 21.65; -1.48 3.55 20.72; -2.97 1.23 20.12; -1.46 2.17 19.45; -2.96 3.14 18.44; -1.51 0.99 17.80; -2.97 -0.12 17.24; -1.49 3.80 16.00; 0.00 1.56 38.60; -7.39 2.07 37.63; -8.87 3.26 36.84; -7.39 0.87 36.24; 0.00 4.41 35.39; -7.39 3.59 34.50; -8.87 1.31 33.96; -7.39 2.14 33.07; 0.00 3.11 32.18; -7.39 0.81 31.67; 0.00 -0.14 30.80; -7.39 3.58 29.88; 0.00 1.28 29.37; -7.39 2.17 28.50; 0.00 3.08 27.59; -7.39 0.79 27.07; 0.00 -0.13 26.23; -7.39 3.56 25.29; 0.00 1.27 24.77; -7.39 2.19 23.94; 0.00 3.09 23.00; -7.39 0.80 22.46; 0.01 -0.11 21.68; -7.38 3.56 20.69; -8.85 1.22 20.12; -7.37 2.24 19.33; -0.01 3.12 18.44; -7.33 0.94 17.74; -8.88 -0.03 17.27; -7.66 3.67 15.95; -0.32 2.61 6.00; -0.32 0.32 7.54; -0.33 2.61 9.23; -0.32 0.30 11.02; -0.33 2.53 12.77; -0.21 -0.01 14.48; -4.76 2.61 6.00; -4.76 0.32 7.54; -4.75 2.62 9.23; -4.74 0.34 10.98; -4.77 2.67 12.61; -4.72 0.41 14.26; -2.54 0.32 6.00; -2.54 2.61 7.54; -2.52 0.32 9.23; -2.51 2.64 11.01; -2.51 0.38 12.73; -2.65 2.85 14.50; -6.97 0.32 6.00; -6.97 2.61 7.54; -6.98 0.32 9.23; -6.99 2.60 10.99; -6.95 0.27 12.63; -6.98 2.53 14.39"}, "run_times": ["structure search with the learned potential PET-MAD and D3 (114 atoms): 284 s on 16 vCPUs (AMD EPYC).", "r²SCAN+rVV10 relaxation of the stack in our DFT code (114 atoms): 818 s on 16 vCPUs (AMD EPYC).", "r²SCAN+rVV10 gating of the stack with frozen ions in our DFT code, 2 runs (114 atoms): 764 to 865 s each on 16 vCPUs (AMD EPYC, Intel Xeon).", "r²SCAN+rVV10 dielectric response of the bulk crystal in our DFT code (6 atoms): 30 s on 16 vCPUs (Intel Xeon)."]}